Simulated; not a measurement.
{"formula": "GeSi", "space_group": "P-6m2", "property": "electric field gradients and quadrupole couplings", "method": {"name": "r²SCAN", "program": "dft", "known_error": "In our tests on 74 crystals, 83 quadrupole couplings of various elements lay typically 10% from the measured ones, and within 25% four times in five, though small ones can be far off."}, "notes": ["The gradients are for atoms at rest. Vzz is the tensor's principal value of largest size. A coupling is the size of eQVzz/h, for the isotope's tabulated quadrupole moment Q (Stone, IAEA, INDC(NDS)-0833, 2021)."], "caution": "The crystal's structure or ground state is in some doubt; see the notes after the results.", "structure": {"cell": {"a": 3.907, "c": 6.454}, "sites": [["Ge", "2g", 0, 0, 0.191], ["Si", "2h", "1/3", "2/3", 0.3166]], "relaxed_in": "r²SCAN", "starting_structure": "a calculated one from the Alexandria database"}, "values": {"sites": {"Ge": {"Vzz_1e21_V_per_m2": 3.32, "asymmetry": 0.0, "Vzz_axis": "along c (towards a neighbouring Ge)", "isotope": "73Ge", "quadrupole_coupling_size_MHz": 15.8, "highest_NQR_line_MHz": 2.63}, "Si": {"Vzz_1e21_V_per_m2": -0.47, "asymmetry": 0.0}}}, "ground_state": {"method": "r²SCAN", "program": "dft", "energy_above_hull_meV_per_atom": 24, "magnetic_order": "none"}, "notes_on_the_results": {"notes": ["By Löwdin's projections, Ge's p orbital along the axis of Vzz holds 0.91 electrons, and the two across it 0.94 each on average. These counts move charge from anions to cations, so they compare only between sites with like neighbours, and to about 0.03 electron. In our tests an imbalance of under 0.2 electron followed the gradient poorly.", "The remaining notes are on the crystal's structure and ground state.", "Another structure of this formula, one from the Materials Project in space group P2_1, lies 16 meV per atom below the crystal.", "At its size, the gap in r²SCAN is typically 20 to 40% too narrow, by our tests, and can be under half the real one."]}, "run_times": {"this_property": ["r²SCAN single point with electric field gradients (4 atoms, 600 k-points): 4 s on 4 vCPUs (AMD EPYC).", "r²SCAN single point (4 atoms, 600 k-points): 4 s on 4 vCPUs (AMD EPYC).", "Together these used 32 vCPU-seconds."]}}